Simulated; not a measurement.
{"formula": "Ca3Ti2O7", "space_group": "Cmcm", "property": "band gap", "method": {"name": "HSE06, without phonons or spin–orbit coupling, but for the values that name the coupling", "program": "dft", "known_error": "In our tests on 25 oxides of early transition metals to which it gave 2 to 4 eV, HSE06 missed the measured gap, mostly an edge of absorption, by 0.4 eV on average, and was usually too wide."}, "notes": ["Coordinates of k are in the reciprocal axes of the conventional cell."], "values": {"band_gap_eV": 3.8, "gap_type": "indirect, but nearly direct", "valence_top_at": "Γ", "conduction_bottom_at": "zone-boundary point k = (1, 0, 0)", "least_direct_gap_eV": 3.81, "least_direct_gap_at": "Γ", "band_gap_with_spin_orbit_eV": 3.8}, "measured": ["Measured on Ca3Ti2O7 (Cmc21): band gap 3.94 eV (single crystal, 300 K, optical absorption)."], "structure": {"cell": {"a": 19.218, "b": 5.489, "c": 5.41}, "sites": [["Ca", "4c", 0, 0.2415, 0.25], ["Ca", "8g", 0.1864, 0.2354, 0.25], ["Ti", "8g", 0.1002, 0.7469, 0.25], ["O", "4c", 0, 0.6717, 0.25], ["O", "8e", 0.0839, 0, 0], ["O", "8e", 0.3858, 0, 0], ["O", "8g", 0.1986, 0.8175, 0.25]], "relaxed_in": "r²SCAN", "starting_structure": "a calculated one from the Open Quantum Materials Database"}, "ground_state": {"method": "r²SCAN", "program": "dft", "energy_above_hull_meV_per_atom": 20, "band_gap_eV": 2.69, "magnetic_order": "none"}, "notes_on_the_results": {"notes": ["Spin–orbit coupling doesn't change the gap in r²SCAN on this structure, and so is taken not to change HSE06's.", "The remaining notes are on the crystal's structure and ground state.", "Another structure of this formula, one from the Materials Project in space group Cmc2_1, lies 9 meV per atom below the crystal."]}, "run_times": {"this_property": ["HSE06 single point with band energies (24 atoms, 36 k-points, bands at 4 k-points): 37 s on 16 vCPUs (AMD EPYC).", "r²SCAN+SOC single point with band energies (24 atoms, 36 k-points, with a search for the band edges over many further k-points): 29 s on 16 vCPUs (AMD EPYC).", "Together these used 18 vCPU-minutes.", "Of these, the runs added for a study of the band edges with spin–orbit coupling (methods run: r²SCAN+SOC) used 7.7 vCPU-minutes.", "A calculation may also rest on runs that weren't added for it."]}}